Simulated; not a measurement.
{"formula": "Al2O3", "space_group": "R-3c", "property": "a dopant's or impurity's charge states, levels and formation energy", "of": {"defect": "C on O's site"}, "series": ["Guests on O's site in Al2O3 (R-3c)", "C on O's site in different crystals"], "results": {"r²SCAN": {"method": {"name": "r²SCAN supercell at one k-point, searched from several starting structures in PBEsol, corrected for its size, and set against HSE06's band edges, with the energies of the states that are stable or nearly so from a larger supercell of 190 atoms", "program": "VASP 6.6.1 for the supercells and the alignment of the band edges, and our DFT code for the host's permittivities, gap in HSE06 and competing phases, with our own scripts for the search, the relaxations and the size correction", "known_error": "As it's run here, against 16 measured levels of s and p elements on a site (12 in Si or Ge), this method was 0.09 eV off on average, or 7% of the gap (34% at worst), where guessing mid-gap is 31% off. That passed our mark. It gave no value for 2 more. The tests of the method as it's run here weren't blind: the calculation, and our rules for which values count, were refined after results on those cases had been seen, though nothing was fitted to them. Formation energies were checked only for 8 interstitial 3d metals in Si, and were 0.43 eV (16%) from measured ones on average, and mostly too low.", "formation_energies": "They are VASP's, all lowered by 0.10 eV, which is our DFT code's difference from it on single points at a charge of −1, each with its own elements. That is because VASP's PAW files here are lighter. At a charge of +6 the shifted energy still lies about 0.47 eV above our DFT code's."}, "values": {"host_band_gap_in_HSE06_eV": 8.11, "stable_charges": [6, 5, 4, 0, -1, -2], "further_charges_may_be_stable": true, "transition_levels": [{"charges": "+6/+5", "above_valence_band_eV": 0.07, "below_conduction_band_eV": 8.04}, {"charges": "+5/+4", "above_valence_band_eV": 0.72, "below_conduction_band_eV": 7.39}, {"charges": "+4/0", "above_valence_band_eV": 2.75, "below_conduction_band_eV": 5.36}, {"charges": "0/-1", "above_valence_band_eV": 3.93, "below_conduction_band_eV": 4.18}, {"charges": "-1/-2", "above_valence_band_eV": 5.85, "below_conduction_band_eV": 2.26}], "formation_energy_with_fermi_level_at_valence_band_top_eV": {"+6": -7.12, "+5": -7.06, "+4": -6.34, "+3": -3.1, "+2": -0.74, "+1": 1.95, "0": 4.67, "-1": 8.6, "-2": 14.44}, "formation_energy_with_fermi_level_in_mid_gap_eV": 4.54, "growth_for_these_energies": {"favours_the_defect": "most", "chemical_potentials_from_elements_at_0_K_eV": {"C": 0.0, "O": -5.24}, "in_equilibrium_with": ["elemental C", "solid Al₄CO₄ from the Materials Project"]}, "unpaired_electrons": {"+6": 0, "+5": 1, "+4": 0, "0": 2, "-1": 1, "-2": 0}, "capture_of_a_carrier": {"charge_before": 0, "captures": "electron", "zero_phonon_line_eV": 4.18, "relaxation_energy_eV": 1.34, "mean_phonon_energy_meV": 82, "huang_rhys_factor": 16.3, "classical_barrier_to_nonradiative_capture_eV": 1.51, "emission_peak_if_radiative_eV": 2.84, "emission_width_at_300_K_eV": 0.81}}, "bader_charges": {"method": "Bader's partition of r²SCAN's density in our DFT code, on VASP's structures and spins, in units of e. They are usually much smaller than formal charges.", "by_the_cell's_charge": {"+6": {"guest": 2.39, "atom_that_it_replaces": -1.73, "nearest_neighbours": [{"element": "O", "count": 2, "mean_charge": -1.29, "in_the_perfect_crystal": -1.73}]}, "+5": {"guest": 1.73, "atom_that_it_replaces": -1.73, "nearest_neighbours": [{"element": "O", "count": 2, "mean_charge": -1.35, "in_the_perfect_crystal": -1.73}]}, "+4": {"guest": 1.11, "atom_that_it_replaces": -1.73, "nearest_neighbours": [{"element": "O", "count": 2, "mean_charge": -1.42, "in_the_perfect_crystal": -1.73}]}, "0": {"guest": -1.74, "atom_that_it_replaces": -1.73, "nearest_neighbours": [{"element": "Al", "count": 4, "mean_charge": 2.57, "in_the_perfect_crystal": 2.6}]}, "−1": {"guest": -2.38, "atom_that_it_replaces": -1.73, "nearest_neighbours": [{"element": "Al", "count": 4, "mean_charge": 2.56, "in_the_perfect_crystal": 2.6}]}, "−2": {"guest": -3.04, "atom_that_it_replaces": -1.73, "nearest_neighbours": [{"element": "Al", "count": 4, "mean_charge": 2.55, "in_the_perfect_crystal": 2.6}]}}}, "second_code": {"method": "Our DFT code repeated the stable states in r²SCAN as single points on VASP's structures and spins, with its own PAW files and its own energies of the elements. It then searched each for a lower electronic state, with the spin free and the atoms held. The structures, the band edges, any change in a larger supercell and any hydrogen-like estimate are taken from the first calculation, so those aren't checked.", "levels_above_valence_band": {"(+6/+5)": {"VASP_eV": 0.07, "dft_eV": 0.24, "difference_as_percent_of_the_gap": 2.1}, "(+5/+4)": {"VASP_eV": 0.72, "dft_eV": 0.8, "difference_as_percent_of_the_gap": 1.0}, "(+4/0)": {"VASP_eV": 2.75, "dft_eV": 2.81, "difference_as_percent_of_the_gap": 0.8}, "(0/−1)": {"VASP_eV": 3.93, "dft_eV": 3.9, "difference_as_percent_of_the_gap": -0.3}, "(−1/−2)": {"VASP_eV": 5.85, "dft_eV": 5.76, "difference_as_percent_of_the_gap": -1.0}}, "formation_energy_from_the_elements_in_mid_gap": {"VASP_eV": 9.88, "dft_eV": 9.78, "difference_as_percent": -1.0}, "search_by_charge": {"+6": "It found no state more than 0.05 eV lower.", "+5": "It found no state more than 0.05 eV lower.", "+4": "It found no state more than 0.05 eV lower.", "0": "It found no state more than 0.05 eV lower.", "−1": "It found no state more than 0.05 eV lower.", "−2": "It found no state more than 0.05 eV lower."}}, "g0w0": {"method": "Our DFT code ran G₀W₀ from r²SCAN, without spin–orbit coupling, on the host's own cell, with a k-mesh of 3×3×3, and on the defect's closed shells, with the supercell's 80 sites and one k-point. A closed shell's quasiparticle gives the level with the atoms held, and our own code corrects that for the cell's size, taking its charge as a point. VASP's energy of the relaxation that follows is added where an electron leaves, and subtracted where one arrives. A level that takes several electrons at once is the mean of its steps. These levels weren't converged in the cell's size or checked against measurements, and a d or f level can depend strongly on the functional from which G₀W₀ starts.", "host's_gap_eV": 9.68, "levels": {"(+6/+5)": {"r²SCAN's_level_as_percent_of_HSE06's_gap": 1, "G₀W₀'s_level_above_its_valence_band_eV": 1.0, "as_percent_of_its_gap": 10, "steps": [{"from_charge": 6, "to_charge": 5, "G₀W₀'s_level_with_the_atoms_held_eV": 4.77, "r²SCAN's_relaxation_energy_eV": 3.73, "change_in_a_larger_supercell_eV": -0.05}]}, "(+5/+4)": {"r²SCAN's_level_as_percent_of_HSE06's_gap": 9, "G₀W₀'s_level_above_its_valence_band_eV": 1.1, "as_percent_of_its_gap": 11, "steps": [{"from_charge": 4, "to_charge": 5, "G₀W₀'s_level_with_the_atoms_held_eV": -0.46, "r²SCAN's_relaxation_energy_eV": 1.56}]}, "(−1/−2)": {"r²SCAN's_level_as_percent_of_HSE06's_gap": 72, "G₀W₀'s_level_above_its_valence_band_eV": 6.5, "as_percent_of_its_gap": 67, "steps": [{"from_charge": -2, "to_charge": -1, "G₀W₀'s_level_with_the_atoms_held_eV": 5.27, "r²SCAN's_relaxation_energy_eV": 1.28, "change_in_a_larger_supercell_eV": -0.05}]}}}}, "HSE06": {"method": {"name": "HSE06 supercell at one k-point, with the atoms relaxed from where r²SCAN left them after a search in PBEsol, and corrected for its size, with r²SCAN's changes of energy in a larger supercell of 190 atoms", "program": "Our DFT code, after the semilocal runs in VASP 6.6.1, with our own scripts for the search, the relaxations and the size correction", "known_error": "As it's run here, against 18 measured levels of s and p elements on a site (13 in Si or Ge), this method was 0.08 eV off on average, or 9% of the gap (36% at worst), and mostly too high, where guessing mid-gap is 32% off. That passed our mark. The tests of the method as it's run here weren't blind: the calculation, and our rules for which values count, were refined after results on those cases had been seen, though nothing was fitted to them."}, "values": {"host_band_gap_eV": 8.12, "stable_charges": [6, 5, 4, 0, -1, -2], "further_charges_may_be_stable": true, "transition_levels": [{"charges": "+6/+5", "above_valence_band_eV": 0.3, "below_conduction_band_eV": 7.82}, {"charges": "+5/+4", "above_valence_band_eV": 0.7, "below_conduction_band_eV": 7.42}, {"charges": "+4/0", "above_valence_band_eV": 2.85, "below_conduction_band_eV": 5.27}, {"charges": "0/-1", "above_valence_band_eV": 3.75, "below_conduction_band_eV": 4.37}, {"charges": "-1/-2", "above_valence_band_eV": 5.56, "below_conduction_band_eV": 2.56}]}}, "DD-RSH-CAM": {"method": {"name": "DD-RSH-CAM supercell at one k-point, with the atoms relaxed from where r²SCAN left them after a search in PBEsol, and corrected for its size, with r²SCAN's changes of energy in a larger supercell of 190 atoms", "program": "Our DFT code, after the semilocal runs in VASP 6.6.1, with our own scripts for the search, the relaxations and the size correction", "known_error": "As it's run here, against 16 measured levels of s and p elements on a site (13 in Si or Ge), this method was 0.10 eV off on average, or 10% of the gap (42% at worst), and mostly too high, where guessing mid-gap is 31% off. That passed our mark. It gave no value for 2 more. The tests of the method as it's run here weren't blind: the calculation, and our rules for which values count, were refined after results on those cases had been seen, though nothing was fitted to them."}, "values": {"host_band_gap_eV": 9.99, "stable_charges": [6, 5, 4, 0, -1, -2], "transition_levels": [{"charges": "+6/+5", "above_valence_band_eV": 1.61, "below_conduction_band_eV": 8.38}, {"charges": "+5/+4", "above_valence_band_eV": 2.12, "below_conduction_band_eV": 7.87}, {"charges": "+4/0", "above_valence_band_eV": 4.18, "below_conduction_band_eV": 5.81}, {"charges": "0/-1", "above_valence_band_eV": 5.11, "below_conduction_band_eV": 4.88}, {"charges": "-1/-2", "above_valence_band_eV": 6.94, "below_conduction_band_eV": 3.05}]}}}, "formation_energy_from_the_elements_in_mid_gap": {"about": "The guest comes from its element at 0 K, and any atom that it replaces returns to its own, so no compound limits their chemical potentials. The Fermi level is in the middle of HSE06's gap, and each method has its own lowest charge there. The elements have r²SCAN's structures and magnetic orders in each method, but for weak moments and moves worth under 0.05 eV, and any change that r²SCAN found in a larger supercell is added in each. Unless it's noted otherwise, the r²SCAN and rev-vdW-DF2 values are VASP's, shifted by our DFT code's difference from it on single points in r²SCAN. The HSE06 value comes from the same code and supercells as its levels, with no dispersion forces. The rev-vdW-DF2 value comes from single points in VASP on r²SCAN's structures and spins, at each charge within 0.5 eV of the lowest in r²SCAN. HSE06's and rev-vdW-DF2's formation energies haven't been checked against measurements.", "r²SCAN": {"program": "VASP, shifted towards our DFT code", "charge": -1, "energy_eV": 9.78}, "HSE06": {"program": "our DFT code", "charge": -1, "energy_eV": 9.57, "by_charge_with_fermi_level_at_valence_band_top_eV": {"+6": -2.54, "+5": -2.24, "+4": -1.54, "0": 9.88, "−1": 13.63, "−2": 19.19}}, "rev-vdW-DF2": {"program": "VASP, shifted towards our DFT code", "charge": -1, "energy_eV": 9.73}, "agreement": {"on_the_sign": "they agree", "spread_eV": 0.21, "spread_as_percent_of_the_mean_size": 2}}, "explaining_quantities": {"about": "These are for the first supercell, and the charges that came out stable, except those whose energy is only an estimate. Each functional relaxes from the last one's structure, and stops once it's predicted to gain under 8 meV more (16 in r²SCAN, after its first step), so distances may be a few hundredths of an Å off its own minimum, or still the last one's. One k-point can split bonds that should be equal, by as much as 6% for a soft centre in a narrow gap, and so a splitting of that size doesn't show a real distortion. A guest's move off its site may be false too. Orbitals are Kohn–Sham ones at the supercell's one k-point, which misses the band edges, and count from that functional's own valence-band top with no correction for the cell's charge, so they aren't transition levels. The nearest atoms needn't all be bonded.", "host_band_edges_on_r²SCAN's_structure_with_the_mean_potentials_aligned": {"r²SCAN": {"valence_band_top_eV": 0.0, "conduction_band_bottom_eV": 7.15}, "HSE06": {"valence_band_top_eV": -0.88, "conduction_band_bottom_eV": 7.23}}, "host_static_permittivity_in_r²SCAN_principal_values": [9.4, 9.4, 11.4], "r²SCAN": {"moments_and_shares": "within VASP's atomic spheres", "nearest_atoms_of_the_replaced_atom_Å": {"Al": [1.86, 1.86, 1.97, 1.97]}, "by_charge": {"+6": {"nearest_atoms_Å": {"O": [1.18, 1.18, 2.35, 2.41]}, "guest_off_its_site_Å": 2.15, "largest_move_of_a_host_atom_Å": 1.55, "the_cell's_moment_μB": 0, "highest_filled_orbital": {"eV": -0.18, "percent_on_the_guest": 0}, "lowest_empty_orbital": {"eV": 4.03, "percent_on_the_guest": 52}}, "+5": {"nearest_atoms_Å": {"O": [1.25, 1.26, 2.67, 2.67]}, "guest_off_its_site_Å": 1.66, "largest_move_of_a_host_atom_Å": 1.55, "the_cell's_moment_μB": 1, "moment_on_the_guest_μB": 0.37, "highest_filled_orbital": {"eV": 0.06, "percent_on_the_guest": 26}, "lowest_empty_orbital": {"eV": 2.62, "percent_on_the_guest": 45}}, "+4": {"nearest_atoms_Å": {"O": [1.33, 1.33, 2.75, 2.75]}, "guest_off_its_site_Å": 1.37, "largest_move_of_a_host_atom_Å": 1.54, "the_cell's_moment_μB": 0, "highest_filled_orbital": {"eV": 0.81, "percent_on_the_guest": 37}, "lowest_empty_orbital": {"eV": 4.8, "percent_on_the_guest": 57}}, "0": {"no_atom_moved_in_this_functional": true, "nearest_atoms_Å": {"Al": [1.93, 1.93, 2.08, 2.08]}, "guest_off_its_site_Å": 0.09, "largest_move_of_a_host_atom_Å": 0.12, "the_cell's_moment_μB": 2, "moment_on_the_guest_μB": 0.8, "highest_filled_orbital": {"eV": 1.43, "percent_on_the_guest": 46}, "lowest_empty_orbital": {"eV": 3.33, "percent_on_the_guest": 52}}, "-1": {"no_atom_moved_in_this_functional": true, "nearest_atoms_Å": {"Al": [1.88, 1.88, 1.96, 1.96]}, "guest_off_its_site_Å": 0.02, "largest_move_of_a_host_atom_Å": 0.09, "the_cell's_moment_μB": 1, "moment_on_the_guest_μB": 0.39, "highest_filled_orbital": {"eV": 2.63, "percent_on_the_guest": 50}, "lowest_empty_orbital": {"eV": 4.92, "percent_on_the_guest": 57}}, "-2": {"no_atom_moved_in_this_functional": true, "nearest_atoms_Å": {"Al": [1.82, 1.82, 1.89, 1.89]}, "guest_off_its_site_Å": 0.01, "largest_move_of_a_host_atom_Å": 0.12, "the_cell's_moment_μB": 0, "highest_filled_orbital": {"eV": 4.14, "percent_on_the_guest": 56}, "lowest_empty_orbital": {"eV": 8.29, "percent_on_the_guest": 1}}}}, "HSE06": {"moments_and_shares": "Hirshfeld's and Voronoi's, in our DFT code", "nearest_atoms_of_the_replaced_atom_Å": {"Al": [1.86, 1.86, 1.97, 1.97]}, "by_charge": {"+6": {"nearest_atoms_Å": {"O": [1.16, 1.16, 2.36, 2.43]}, "guest_off_its_site_Å": 2.13, "largest_move_of_a_host_atom_Å": 1.56, "the_cell's_moment_μB": 0, "highest_filled_orbital": {"eV": -0.2, "percent_on_the_guest": 0}, "lowest_empty_orbital": {"eV": 5.71, "percent_on_the_guest": 44}}, "+5": {"nearest_atoms_Å": {"O": [1.24, 1.24, 2.66, 2.66]}, "guest_off_its_site_Å": 1.68, "largest_move_of_a_host_atom_Å": 1.56, "the_cell's_moment_μB": 1, "moment_on_the_guest_μB": 0.54, "highest_filled_orbital": {"eV": 0.34, "percent_on_the_guest": 40}, "lowest_empty_orbital": {"eV": 3.88, "percent_on_the_guest": 51}}, "+4": {"nearest_atoms_Å": {"O": [1.31, 1.32, 2.76, 2.76]}, "guest_off_its_site_Å": 1.39, "largest_move_of_a_host_atom_Å": 1.55, "the_cell's_moment_μB": 0, "highest_filled_orbital": {"eV": 1.06, "percent_on_the_guest": 47}, "lowest_empty_orbital": {"eV": 6.26, "percent_on_the_guest": 55}}, "0": {"nearest_atoms_Å": {"Al": [1.94, 1.94, 2.1, 2.1]}, "guest_off_its_site_Å": 0.1, "largest_move_of_a_host_atom_Å": 0.14, "the_cell's_moment_μB": 2, "moment_on_the_guest_μB": 1.17, "highest_filled_orbital": {"eV": 1.71, "percent_on_the_guest": 62}, "lowest_empty_orbital": {"eV": 4.67, "percent_on_the_guest": 56}}, "-1": {"no_atom_moved_in_this_functional": true, "nearest_atoms_Å": {"Al": [1.88, 1.88, 1.96, 1.96]}, "guest_off_its_site_Å": 0.02, "largest_move_of_a_host_atom_Å": 0.09, "the_cell's_moment_μB": 1, "moment_on_the_guest_μB": 0.58, "highest_filled_orbital": {"eV": 2.71, "percent_on_the_guest": 53}, "lowest_empty_orbital": {"eV": 5.94, "percent_on_the_guest": 59}}, "-2": {"nearest_atoms_Å": {"Al": [1.82, 1.82, 1.88, 1.89]}, "guest_off_its_site_Å": 0.01, "largest_move_of_a_host_atom_Å": 0.12, "the_cell's_moment_μB": 0, "highest_filled_orbital": {"eV": 4.23, "percent_on_the_guest": 58}, "lowest_empty_orbital": {"eV": 9.27, "percent_on_the_guest": 1}}}}, "DD-RSH-CAM": {"moments_and_shares": "Hirshfeld's and Voronoi's, in our DFT code", "nearest_atoms_of_the_replaced_atom_Å": {"Al": [1.86, 1.86, 1.97, 1.97]}, "by_charge": {"+6": {"nearest_atoms_Å": {"O": [1.14, 1.14, 2.39, 2.44]}, "guest_off_its_site_Å": 2.13, "largest_move_of_a_host_atom_Å": 1.57, "the_cell's_moment_μB": 0, "highest_filled_orbital": {"eV": -0.23, "percent_on_the_guest": 0}, "lowest_empty_orbital": {"eV": 8.0, "percent_on_the_guest": 34}}, "+5": {"nearest_atoms_Å": {"O": [1.23, 1.23, 2.66, 2.66]}, "guest_off_its_site_Å": 1.71, "largest_move_of_a_host_atom_Å": 1.57, "the_cell's_moment_μB": 1, "moment_on_the_guest_μB": 0.55, "highest_filled_orbital": {"eV": 0.44, "percent_on_the_guest": 42}, "lowest_empty_orbital": {"eV": 6.2, "percent_on_the_guest": 50}}, "+4": {"nearest_atoms_Å": {"O": [1.3, 1.3, 2.78, 2.79]}, "guest_off_its_site_Å": 1.42, "largest_move_of_a_host_atom_Å": 1.56, "the_cell's_moment_μB": 0, "highest_filled_orbital": {"eV": 1.51, "percent_on_the_guest": 51}, "lowest_empty_orbital": {"eV": 8.65, "percent_on_the_guest": 54}}, "0": {"nearest_atoms_Å": {"Al": [1.94, 1.94, 2.11, 2.11]}, "guest_off_its_site_Å": 0.11, "largest_move_of_a_host_atom_Å": 0.14, "the_cell's_moment_μB": 2, "moment_on_the_guest_μB": 1.2, "highest_filled_orbital": {"eV": 1.96, "percent_on_the_guest": 52}, "lowest_empty_orbital": {"eV": 6.83, "percent_on_the_guest": 56}}, "-1": {"nearest_atoms_Å": {"Al": [1.89, 1.89, 1.98, 1.98]}, "guest_off_its_site_Å": 0.03, "largest_move_of_a_host_atom_Å": 0.1, "the_cell's_moment_μB": 1, "moment_on_the_guest_μB": 0.59, "highest_filled_orbital": {"eV": 3.23, "percent_on_the_guest": 55}, "lowest_empty_orbital": {"eV": 8.28, "percent_on_the_guest": 57}}, "-2": {"nearest_atoms_Å": {"Al": [1.83, 1.83, 1.89, 1.89]}, "guest_off_its_site_Å": 0.01, "largest_move_of_a_host_atom_Å": 0.12, "the_cell's_moment_μB": 0, "highest_filled_orbital": {"eV": 4.76, "percent_on_the_guest": 59}, "lowest_empty_orbital": {"eV": 11.23, "percent_on_the_guest": 1}}}}}, "structure": {"host": {"relaxed_in": "r²SCAN", "relaxed_by": "our DFT code", "cell": {"a": 4.759, "c": 12.996}, "sites": [["Al", "12c", 0, 0, 0.1481], ["O", "18e", 0.3064, 0, 0.25]], "starting_structure": "a measured one from the Crystallography Open Database"}, "defect_in_r²SCAN": {"supercell_vectors_Å": [[-4.759, -8.244, 0.0], [-9.519, 0.0, 0.0], [-4.759, -2.748, -8.664]], "the_16_nearest_atoms_from_the_guest_by_charge_Å": {"+6": [["O", 0.04, -1.17, 0.01], ["O", 0.04, 1.18, -0.06], ["O", -0.97, -0.1, 2.14], ["O", -0.97, 0.11, -2.2], ["Al", -1.88, -1.4, 0.97], ["Al", -1.88, 1.4, -1.02], ["O", -2.57, 0.0, -0.03], ["Al", 0.7, 0.0, 2.85], ["O", 1.43, 1.48, 2.15], ["Al", 0.69, 0.0, -2.9], ["O", 1.62, -1.37, 2.14], ["O", 1.43, -1.48, -2.21], ["O", 1.62, 1.37, -2.19], ["Al", 0.78, 2.83, 0.94], ["Al", 0.78, -2.83, -1.0], ["O", -0.96, -2.61, 2.16]], "+5": [["O", -0.53, -1.13, -0.03], ["O", -0.54, 1.14, 0.02], ["O", -1.48, -0.12, 2.22], ["O", -1.48, 0.12, -2.22], ["O", 0.94, 1.47, 2.19], ["Al", -2.27, -1.34, 0.93], ["Al", -2.27, 1.34, -0.94], ["O", 0.94, -1.47, -2.19], ["O", 1.13, -1.38, 2.18], ["O", 1.13, 1.38, -2.19], ["Al", 0.2, -0.01, 2.87], ["Al", 0.19, 0.01, -2.88], ["Al", 0.25, 2.75, 0.92], ["Al", 0.25, -2.75, -0.93], ["O", -3.11, 0.0, 0.0], ["Al", 2.63, -1.53, 1.0]], "+4": [["O", -0.74, -1.1, -0.02], ["O", -0.74, 1.1, 0.03], ["O", 0.84, 1.39, -2.22], ["O", 0.84, -1.39, 2.22], ["O", 0.66, -1.49, -2.22], ["O", 0.66, 1.49, 2.23], ["O", -1.76, 0.11, -2.23], ["O", -1.76, -0.11, 2.23], ["Al", -0.05, 2.7, 0.9], ["Al", -0.05, -2.71, -0.89], ["Al", 2.27, 1.45, -0.95], ["Al", 2.27, -1.46, 0.96], ["Al", -0.09, 0.0, -2.86], ["Al", -0.09, 0.0, 2.87], ["Al", -2.47, 1.31, -0.89], ["Al", -2.47, -1.32, 0.9]], "0": [["Al", 0.85, 1.47, -0.92], ["Al", 0.85, -1.47, 0.92], ["Al", -1.55, 0.06, -1.38], ["Al", -1.55, -0.06, 1.38], ["O", -2.27, 1.26, -0.01], ["O", -2.27, -1.26, 0.01], ["O", 1.58, 0.13, -2.21], ["O", 1.58, -0.13, 2.21], ["O", -0.64, -1.41, 2.24], ["O", -0.64, 1.42, -2.24], ["O", -0.82, 1.47, 2.16], ["O", -0.82, -1.47, -2.16], ["O", 2.49, 1.27, -0.02], ["O", 2.49, -1.28, 0.02], ["O", 0.1, -2.9, 0.02], ["O", 0.1, 2.9, -0.02]], "-1": [["Al", 0.93, 1.39, -0.86], ["Al", 0.93, -1.39, 0.86], ["Al", -1.47, 0.08, -1.3], ["Al", -1.47, -0.08, 1.3], ["O", -2.29, 1.31, 0.0], ["O", -2.3, -1.31, 0.0], ["O", -0.57, -1.42, 2.25], ["O", -0.57, 1.42, -2.25], ["O", -0.76, 1.48, 2.16], ["O", -0.76, -1.48, -2.16], ["O", 1.67, 0.12, -2.23], ["O", 1.67, -0.12, 2.23], ["O", 0.17, -2.89, 0.01], ["O", 0.17, 2.89, -0.01], ["O", 2.6, 1.28, -0.02], ["O", 2.6, -1.28, 0.02]], "-2": [["Al", 0.92, 1.36, -0.79], ["Al", 0.92, -1.36, 0.78], ["Al", -1.38, -0.03, 1.29], ["Al", -1.38, 0.04, -1.29], ["O", -2.28, 1.32, 0.01], ["O", -2.28, -1.32, -0.02], ["O", -0.55, -1.42, 2.25], ["O", -0.55, 1.42, -2.26], ["O", -0.76, 1.53, 2.23], ["O", -0.76, -1.53, -2.24], ["O", 1.72, -0.13, 2.24], ["O", 1.72, 0.13, -2.25], ["O", 0.2, 2.93, -0.01], ["O", 0.2, -2.94, 0.0], ["O", 2.65, 1.28, -0.01], ["O", 2.65, -1.28, 0.01]]}}}, "notes": {"on all the methods": ["Charges from +6 to −2 were calculated, in a supercell of 80 atoms whose images lie 9.5 Å apart. There, at one mean-value k-point, away from Γ, VASP relaxed 160 defect structures with PBEsol, and then, with r²SCAN, the best at each charge that the defect held. A relaxation stops, often at its first step in the second functional, once it is predicted to gain under 4 meV more in the first or 8 meV in the second (16 after its first step), and that gain is counted. One that runs out of steps may have up to 50 meV left. The size correction (after Kumagai and Oba) uses a static permittivity of 9.4 to 11.4 by axis. Of the structures in PBEsol, 84 began from random distortions, at charges of +6, +5, +4, +3, +2, +1, 0, −1 and −2, and nine of these came to no usable end. Where PBEsol left other forms near the best there, the lowest few were relaxed in r²SCAN too. Last, 14 in PBEsol began from the best structure of a nearby charge. That stage, with its finds carried to nearby charges, lowered the first supercell's own state by 0.93 eV at +6, 2.17 eV at +5 and 1.84 eV at +4.", "Only the nearest neighbours are listed, so longer bonds may be left out.", "Every value leaves out spin–orbit coupling, which in r²SCAN hardly changes the host's gap.", "The host was relaxed with its symmetry kept. On a coarser k-mesh that both codes took, VASP's gap with the supercell's PAW files differs from our DFT code's in HSE06 by −0.025 eV (−0.3%), and in DD-RSH-CAM by −0.117 eV (−1.2%). The conduction-band bottom is set by our DFT code's gap, so depths below it from VASP's cells would change by as much against VASP's own.", "DD-RSH-CAM's share of exact exchange comes from the electronic permittivity in r²SCAN, and wasn't made self-consistent. Fitted to the screening in the random-phase approximation on r²SCAN's bands, its inverse range is 1.56 Å⁻¹.", "The search can still miss a lower structure. In 91 settled defects of a random sample, twelve further random starting structures at each charge that they held lowered the least energy at some Fermi level by over 0.1 eV in 11, in r²SCAN's first supercell. The median of those falls was 0.4 eV (17% of the gap), and the largest 1.9 eV. Counting unstable charges too, 27 of 424 states fell by over 0.1 eV. This record's values include no such further random structures.", "To scale any error here, 0.1 eV is 1.2% of this crystal's gap in HSE06. The tests and other runs of ours that the methods' notes cite mostly used earlier builds of the programs."], "on r²SCAN": ["Aligned by the mean electrostatic potential, HSE06's valence-band top lies 0.88 eV below r²SCAN's, and its conduction-band bottom 0.07 eV above r²SCAN's, whose gap is 7.15 eV with the supercell's settings. Unless it is said below, a deep level stays put while those edges move, so its depth changes by that edge's shift.", "With r²SCAN, VASP also relaxed the states that are stable or nearly so in a larger supercell, of 190 atoms whose images lie 12.7 Å apart, and corrected them likewise. That changed their energies by +0.05 eV at +6, +0.01 eV at +5, 0.00 eV at +4, +0.08 eV at +3, +0.10 eV at +2, +0.04 eV at +1, −0.03 eV at 0, −0.05 eV at −1 and −0.11 eV at −2. The results include those changes, while the structures and the relaxation that follows a capture are the first cell's. Any other charge takes the change of the nearest one that was repeated. Counting from the valence-band top, the first cell alone gave (+6/+5) at 0.11 eV; (+5/+4) at 0.72 eV; (+4/+1) at 2.75 eV; (+1/0) at 2.79 eV; (0/−1) at 3.95 eV; (−1/−2) at 5.90 eV.", "The level (+4/0) takes more than one electron at once (negative U), and there the charge +3 lies 0.49 eV higher, +2 lies 0.10 eV higher and +1 lies 0.03 eV higher.", "At a charge of −2, it has 4 Al at 1.82 to 1.89 Å, where O had 4 Al at 1.86 to 1.97 Å. At a charge of −1, with one unpaired electron and 70% of the atoms' spin on one C, it has 4 Al at 1.88 to 1.96 Å, where O had 4 Al at 1.86 to 1.97 Å. At a charge of 0, with two unpaired electrons and 67% of the atoms' spin on one C, it has 4 Al at 1.93 to 2.08 Å, where O had 4 Al at 1.86 to 1.97 Å. At a charge of +4, it has 2 O at 1.33 Å, where O had 4 Al at 1.86 to 1.97 Å (of which 4 Al are now 2.86 Å away), and lies 1.4 Å off the site, and 2 Al atoms have moved 1.5 Å away from the defect's site. At a charge of +5, with one unpaired electron and 57% of the atoms' spin on one C, it has 2 O at 1.26 Å, where O had 4 Al at 1.86 to 1.97 Å (of which 4 Al are now 2.88 to 3.21 Å away), and lies 1.7 Å off the site, and 2 Al atoms have moved 1.6 Å away from the defect's site.", "At a charge of +2 it or the atoms near it can rearrange, but the best such structure that was found misses being stable by 0.10 eV where it comes nearest: it has 2 O at 1.54 to 1.58 Å and 2 Al at 2.01 to 2.13 Å, where O had 4 Al at 1.86 to 1.97 Å (of which 2 Al are now 2.06 to 3.05 Å away), and lies 1.0 Å off the site.", "At a charge of 0 the defect can capture an electron from the conduction-band bottom, which frees 4.18 eV. The atoms then move, by 1.3 amu^½ Å in mass-weighted distance, and give 1.34 eV to phonons, so the emission peaks at 2.84 eV. Of that relaxation, 0.48 eV is the correction for the cell's size, mostly for the ions' polarisation beyond it. The motion and its forces are only those within the cell. By the forces that set off that motion, the phonons' mean energy is 82 meV, and so the Huang–Rhys factor is 16. That makes the band 0.78 eV wide at half its height in the cold, and 0.81 eV at 300 K. The two states' parabolas cross 1.5 eV up, which is the classical barrier to capture without light. Any error in HSE06's gap passes into these energies. Stiff modes rule the phonons' mean energy, so the Huang–Rhys factor is a lower bound. In our tests of an earlier version of this method in GaN, emission peaks were 0.15 to 0.9 eV too low, or 4 to 26% of its gap.", "That near the valence-band top, and at so high a charge, (+6/+5) may not lie in the gap at all, given the error of the correction for the cell's size. At a charge of +6 the correction for the cell's size is 6.2 eV. It takes the charge as a point, and hasn't been tested here at so high a charge, so what rests on that state is less sure than usual.", "O₂ is taken as no richer than at 1000 K and 1 bar, and all else is at 0 K. With the Fermi level less than 1.59 eV above the valence-band top, or less than 0.89 eV below the conduction-band bottom, its energy is below zero, so it would form until it had pushed the Fermi level back.", "The size correction reaches 6.2 eV in the first supercell, so the energy at a charge of +6, +5, +4 and +3 is less sure. The level (+6/+5) lies inside r²SCAN's own valence band, and would leave the gap if it moved with that edge to HSE06's. The level (+5/+4) lies inside r²SCAN's own valence band, and would leave the gap if it moved with that edge to HSE06's. By this method, the last hole at a charge of +6 and +5 is bound hardly more deeply, if at all, than one that traps itself in the perfect crystal, which gains 0.80 eV with its self-interaction avoided. So it may belong or pass to the host, and those charges may not be stable. Its structure at a charge of +6 isn't described here, and may differ by bonds that are broken or made. HSE06 often makes so wide a gap too narrow, by a few tenths of an eV or, in the widest, by over 2 eV, so levels may lie further from one edge or both than is given, and one just inside the true gap may be missed. The edges' error also passes into the formation energies of charged states, and of those with a shallow or localised carrier.", "The chemical potentials rest on energies at 0 K in r²SCAN, by our DFT code, of the elements, the host and any competing phases, each relaxed within its symmetry and searched for lower magnetic states in small cells. Those phases were picked from lists of known and predicted crystals by earlier calculations and learned potentials' estimates, so one may have been missed. Unmeasured cells that seem to be only the host with a little of the guest weren't counted."], "on HSE06": ["Our DFT code then relaxed the perfect cell and nine of the defect's structures in HSE06, on the same lattice. The perfect cell's atoms hardly moved. The valence-band top and the gap of 8.12 eV are HSE06's by our DFT code for the crystal's own cell, whose atoms were relaxed likewise, but on a k-mesh and with its symmetry kept. That widened the gap by 0.01 eV.", "At each structure's end our DFT code searched for a lower electronic state, with the net spin free. The atoms were held in that search, so it can miss a state that is lower only once they have moved. For the states that count it found none more than 0.03 eV lower.", "With r²SCAN, VASP also relaxed the states that are stable or nearly so in a larger supercell, of 190 atoms whose images lie 12.7 Å apart, and corrected them likewise. That changed their energies by +0.05 eV at +6, +0.01 eV at +5, 0.00 eV at +4, +0.08 eV at +3, +0.10 eV at +2, +0.04 eV at +1, −0.03 eV at 0, −0.05 eV at −1 and −0.11 eV at −2. HSE06 wasn't run in that cell, and its energies at those charges are given the same changes. Any other charge takes the change of the nearest one that was repeated.", "As the Fermi level rises through the gap, the defect's charge goes from +6 to +5, then +4, then 0, then −1, then −2. (+6/+5) lies 0.30 eV above the valence-band top and 7.82 eV below the conduction-band bottom. (+5/+4) lies 0.70 eV above the valence-band top and 7.42 eV below the conduction-band bottom. (+4/0) lies 2.85 eV above the valence-band top and 5.27 eV below the conduction-band bottom.", "Counting from the valence-band top, the study from r²SCAN's energies, in HSE06's gap of 8.11 eV on r²SCAN's structure, has (+6/+5) at 0.07 eV; (+5/+4) at 0.72 eV; (+4/0) at 2.75 eV; (0/−1) at 3.93 eV; (−1/−2) at 5.85 eV.", "At a charge of −2, it has 4 Al at 1.82 to 1.89 Å, where O had 4 Al at 1.86 to 1.97 Å. At a charge of −1, with one unpaired electron and 58% of the atoms' spin on one C, it has 4 Al at 1.88 to 1.96 Å, where O had 4 Al at 1.86 to 1.97 Å. At a charge of 0, with two unpaired electrons and 59% of the atoms' spin on one C, it has 4 Al at 1.94 to 2.10 Å, where O had 4 Al at 1.86 to 1.97 Å. At a charge of +4, it has 2 O at 1.32 Å, where O had 4 Al at 1.86 to 1.97 Å (of which 4 Al are now 2.87 Å away), and lies 1.4 Å off the site, and 2 Al atoms have moved 1.5 Å away from the defect's site. At a charge of +5, with one unpaired electron and 54% of the atoms' spin on one C, it has 2 O at 1.24 Å, where O had 4 Al at 1.86 to 1.97 Å (of which 4 Al are now 2.89 to 3.23 Å away), and lies 1.7 Å off the site, and 2 Al atoms have moved 1.6 Å away from the defect's site.", "The defect's own relaxation in HSE06 gained 0.06 eV at +6, 0.03 eV at +5, 0.02 eV at +4, 0.02 eV at +3, 0.01 eV at +2, 0.01 eV at +1, 0.01 eV at 0, 0.00 eV at −1 and 0.01 eV at −2.", "Of that relaxation, 0.49 eV is the correction for the cell's size, mostly for the ions' polarisation beyond it. The motion and its forces are only those within the cell. By the forces that set off that motion, the phonons' mean energy is 82 meV, and so the Huang–Rhys factor is 19. That makes the band 0.83 eV wide at half its height in the cold, and 0.87 eV at 300 K. The two states' parabolas cross 1.3 eV up, which is the classical barrier to capture without light. Any error in HSE06's gap passes into these energies. Stiff modes rule the phonons' mean energy, so the Huang–Rhys factor is a lower bound. This hybrid's light, as it's calculated here, wasn't checked against measurement.", "At a charge of +6 the correction for the cell's size is 6.0 eV. It takes the charge as a point, and hasn't been tested here at so high a charge, so what rests on that state is less sure than usual.", "In the study in r²SCAN, the last hole at a charge of +6 and +5 is bound hardly more deeply, if at all, than one that traps itself in the perfect crystal, which gains 0.80 eV with its self-interaction avoided. So it may belong or pass to the host, and those charges may not be stable. HSE06 often makes so wide a gap too narrow, by a few tenths of an eV or, in the widest, by over 2 eV, so levels may lie further from one edge or both than is given, and one just inside the true gap may be missed."], "on DD-RSH-CAM": ["Our DFT code then relaxed the perfect cell and nine of the defect's structures in DD-RSH-CAM, on the same lattice. The perfect cell's atoms hardly moved. The valence-band top and the gap of 9.99 eV are DD-RSH-CAM's by our DFT code for the crystal's own cell, whose atoms were relaxed likewise, but on a k-mesh and with its symmetry kept. That widened the gap by 0.01 eV. DD-RSH-CAM's share of exact exchange falls from 100% at short range to 32% at long range, which is the inverse of the crystal's electronic permittivity, and is half way between at 0.3 Å.", "At each structure's end our DFT code searched for a lower electronic state, with the net spin free. The atoms were held in that search, so it can miss a state that is lower only once they have moved. For the states that count it found none more than 0.03 eV lower.", "With r²SCAN, VASP also relaxed the states that are stable or nearly so in a larger supercell, of 190 atoms whose images lie 12.7 Å apart, and corrected them likewise. That changed their energies by +0.05 eV at +6, +0.01 eV at +5, 0.00 eV at +4, +0.08 eV at +3, +0.10 eV at +2, +0.04 eV at +1, −0.03 eV at 0, −0.05 eV at −1 and −0.11 eV at −2. DD-RSH-CAM wasn't run in that cell, and its energies at those charges are given the same changes. Any other charge takes the change of the nearest one that was repeated.", "As the Fermi level rises through the gap, the defect's charge goes from +6 to +5, then +4, then 0, then −1, then −2. (+6/+5) lies 1.61 eV above the valence-band top and 8.38 eV below the conduction-band bottom. (+5/+4) lies 2.12 eV above the valence-band top and 7.87 eV below the conduction-band bottom. (+4/0) lies 4.18 eV above the valence-band top and 5.81 eV below the conduction-band bottom.", "Counting from the valence-band top, the study from r²SCAN's energies, in HSE06's gap of 8.1 eV, has (+6/+5) at 0.07 eV; (+5/+4) at 0.72 eV; (+4/0) at 2.75 eV; (0/−1) at 3.93 eV; (−1/−2) at 5.85 eV. That puts (+6/+5) 8.04 eV, (+5/+4) 7.39 eV, (+4/0) 5.36 eV, (0/−1) 4.18 eV and (−1/−2) 2.26 eV below HSE06's conduction-band bottom.", "At a charge of −2, it has 4 Al at 1.83 to 1.89 Å, where O had 4 Al at 1.86 to 1.97 Å. At a charge of −1, with one unpaired electron and 59% of the atoms' spin on one C, it has 4 Al at 1.89 to 1.98 Å, where O had 4 Al at 1.86 to 1.97 Å. At a charge of 0, with two unpaired electrons and 60% of the atoms' spin on one C, it has 4 Al at 1.94 to 2.11 Å, where O had 4 Al at 1.86 to 1.97 Å. At a charge of +4, it has 2 O at 1.30 Å, where O had 4 Al at 1.86 to 1.97 Å (of which 4 Al are now 2.88 to 2.94 Å away), and lies 1.4 Å off the site, and 2 Al atoms have moved 1.6 Å away from the defect's site. At a charge of +5, with one unpaired electron and 56% of the atoms' spin on one C, it has 2 O at 1.23 Å, where O had 4 Al at 1.86 to 1.97 Å (of which 4 Al are now 2.90 to 3.28 Å away), and lies 1.7 Å off the site, and 2 Al atoms have moved 1.6 Å away from the defect's site.", "At a charge of +2 it can rearrange, but the best such structure that was found misses being stable by 0.11 eV where it comes nearest: it has 2 O at 1.50 to 1.55 Å and 2 Al at 2.02 to 2.15 Å, where O had 4 Al at 1.86 to 1.97 Å (of which 2 Al are now 2.07 to 3.07 Å away), and lies 1.1 Å off the site.", "The defect's own relaxation in DD-RSH-CAM gained 0.16 eV at +6, 0.09 eV at +5, 0.07 eV at +4, 0.05 eV at +3, 0.04 eV at +2, 0.03 eV at +1, 0.02 eV at 0, 0.01 eV at −1 and 0.02 eV at −2.", "Of that relaxation, 0.51 eV is the correction for the cell's size, mostly for the ions' polarisation beyond it. The motion and its forces are only those within the cell. By the forces that set off that motion, the phonons' mean energy is 84 meV, and so the Huang–Rhys factor is 17. That makes the band 0.81 eV wide at half its height in the cold, and 0.84 eV at 300 K. The two states' parabolas cross 2.5 eV up, which is the classical barrier to capture without light. Any error in DD-RSH-CAM's gap passes into these energies. Stiff modes rule the phonons' mean energy, so the Huang–Rhys factor is a lower bound. This hybrid's light, as it's calculated here, wasn't checked against measurement.", "At a charge of +6 the correction for the cell's size is 6.1 eV. It takes the charge as a point, and hasn't been tested here at so high a charge, so what rests on that state is less sure than usual.", "In the study in r²SCAN, the last hole at a charge of +6 and +5 is bound hardly more deeply, if at all, than one that traps itself in the perfect crystal, which gains 0.80 eV with its self-interaction avoided. So it may belong or pass to the host, and those charges may not be stable. In our tests on oxides of Zn, Cd or main-group metals, DD-RSH-CAM's gap was usually wider than the measured one, in nine of them by 0.7 eV on average. So this gap may be too wide, and levels may lie nearer one edge or both than is given."]}, "run_times": ["HSE06 single point, with a search for lower states, in our DFT code (80 atoms): 145 s on 8 vCPUs (AMD EPYC).", "HSE06 relaxation, with a search for lower states, in our DFT code, 8 runs (80 atoms): 14 to 22 s each on one H200.", "HSE06 band edges of the host in our DFT code (10 atoms): 10 s on 16 vCPUs (AMD EPYC).", "HSE06 relaxation of the host's own cell in our DFT code (10 atoms): 27 s on 8 vCPUs (Intel Xeon).", "HSE06 band edges of the host in our DFT code (10 atoms): 23 s on 8 vCPUs (AMD EPYC).", "HSE06 relaxation, with a search for lower states, in our DFT code, 2 runs (80 atoms): 271 to 525 s each on 8 vCPUs (AMD EPYC, Intel Xeon).", "DD-RSH-CAM single point, with a search for lower states, in our DFT code (80 atoms): 190 s on 8 vCPUs (AMD EPYC).", "DD-RSH-CAM relaxation, with a search for lower states, in our DFT code, 8 runs (80 atoms): 11 to 54 s each on one H200.", "DD-RSH-CAM band edges of the host in our DFT code (10 atoms): 16 s on 16 vCPUs (AMD EPYC).", "DD-RSH-CAM relaxation of the host's own cell in our DFT code (10 atoms): 128 s on 8 vCPUs (Intel Xeon).", "DD-RSH-CAM band edges of the host in our DFT code (10 atoms): 110 s on 8 vCPUs (Intel Xeon).", "DD-RSH-CAM relaxation, with a search for lower states, in our DFT code, 2 runs (80 atoms): 376 to 461 s each on 8 vCPUs (AMD EPYC, Intel Xeon).", "HSE06 single point, with a search for lower states, in our DFT code (80 atoms): 14 s on one H200.", "DD-RSH-CAM single point, with a search for lower states, in our DFT code (80 atoms): 29 s on one H200.", "HSE06 single point of a reference in our DFT code, 2 runs (2 to 4 atoms): 10 to 24 s each on 8 vCPUs (AMD EPYC).", "r²SCAN single point, with a search for lower states, in our DFT code, 7 runs (80 atoms): 38 to 109 s each on 8 vCPUs (AMD EPYC, Intel Xeon).", "r²SCAN single point of a reference in our DFT code, 2 runs (2 to 4 atoms): 4 to 9 s each on 8 vCPUs (AMD EPYC).", "G₀W₀ of the host in our DFT code (10 atoms): 29 s on 16 vCPUs (Intel Xeon).", "G₀W₀ of a doped supercell in our DFT code, 3 runs (80 atoms): 32 to 39 s each on 16 vCPUs (AMD EPYC)."]}